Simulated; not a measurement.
{"formula": "Sc4Al3", "space_group": "P6/mmm", "property": "a calculation that gave no result", "of": {"calculation": "the spins' linear response", "settings": {"transition": "Curie", "functional": "r2SCAN"}}, "method": {"name": "the spins' linear response, for the crystal as relaxed in r²SCAN", "program": "dft"}, "caution": "The crystal's structure or ground state is in some doubt; see the notes after the results.", "structure": {"cell": {"a": 5.47, "c": 5.462}, "sites": [["Sc", "2c", "1/3", "2/3", 0], ["Sc", "2e", 0, 0, 0.2572], ["Al", "3g", 0.5, 0, 0.5]], "relaxed_in": "r²SCAN", "starting_structure": "a calculated one from the Alexandria database"}, "ground_state": {"method": "r²SCAN", "program": "dft", "energy_above_hull_meV_per_atom": 92, "magnetic_order": "ferromagnetic", "kind_of_order_is_decided_in_this_method": false}, "notes_on_the_results": {"notes": ["The calculation in r²SCAN gave no ordering temperature. In this calculation the moments die, so there is nothing to couple.", "The remaining notes are on the crystal's structure and ground state.", "The magnetic order is undecided, since the lowest states are too close to rank with confidence. DFT often gives a metal weak moments that the real one lacks, so this one's may not be real."]}, "run_times": {"this_calculation": ["r²SCAN single point (7 atoms, 5×5×5 k-mesh, spin-polarised, light settings): 12 s on 4 vCPUs (Intel Xeon)."]}}